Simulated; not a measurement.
{"formula": "KTlCa2F8", "space_group": "Pmmm", "property": "electric field gradients and quadrupole couplings", "method": {"name": "r²SCAN", "program": "dft", "known_error": "In our tests on 74 crystals, 83 quadrupole couplings of various elements lay typically 10% from the measured ones, and within 25% four times in five, though small ones can be far off."}, "notes": ["The gradients are for atoms at rest. Vzz is the tensor's principal value of largest size. A coupling is the size of eQVzz/h, for the isotope's tabulated quadrupole moment Q (Stone, IAEA, INDC(NDS)-0833, 2021). A site's number counts its element's sites in the structure's order.", "Spin–orbit coupling is left out, which can move the gradients at and beside Tl. In our tests it moved some heavy elements' by next to nothing, and Bi's in Bi₂Se₃ by over half.", "We haven't compared a gradient at Tl with measurement, so the known error doesn't cover it.", "The remaining notes are on the crystal's structure and ground state.", "The gap of a halide in r²SCAN is typically 25 to 35% too narrow, by our tests."], "structure": {"cell": {"a": 4.01, "b": 5.576, "c": 7.693}, "sites": [["K", "1a", 0, 0, 0], ["Tl", "1c", 0, 0, 0.5], ["Ca", "2t", 0.5, 0.5, 0.2431], ["F", "2o", 0.5, 0.2753, 0], ["F", "2p", 0.5, 0.2348, 0.5], ["F", "4u", 0, 0.2603, 0.2838]], "relaxed_in": "r²SCAN", "starting_structure": "a calculated one from the Alexandria database"}, "values": {"sites": {"K": {"Vzz_1e21_V_per_m2": 1.87, "asymmetry": 0.78, "Vzz_axis": "along c", "isotope": "39K", "quadrupole_coupling_size_MHz": 2.73, "highest_NQR_line_MHz": 1.5}, "Tl": {"Vzz_1e21_V_per_m2": 17.7, "asymmetry": 0.02}, "Ca": {"Vzz_1e21_V_per_m2": -1.85, "asymmetry": 0.68, "isotope": "43Ca", "quadrupole_coupling_size_MHz": 1.82, "highest_NQR_line_MHz": 0.372}, "F1": {"Vzz_1e21_V_per_m2": 2.64, "asymmetry": 0.59}, "F2": {"Vzz_1e21_V_per_m2": -3.98, "asymmetry": 0.53}, "F3": {"Vzz_1e21_V_per_m2": 9.36, "asymmetry": 0.28}}}, "ground_state": {"method": "r²SCAN", "program": "dft", "energy_above_hull_meV_per_atom": 50, "magnetic_order": "none"}, "run_times": {"this_property": ["r²SCAN single point with electric field gradients (12 atoms, 210 k-points): 12 s on 4 vCPUs (Intel Xeon)."]}}